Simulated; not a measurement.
{"material": "amorphous SiO₂/largely crystalline HfO₂ with an oxide layer of 50% Lu and 50% Nd", "family": "dipole layers between amorphous silica and largely crystalline hafnia", "design": {"dopant": "Lu", "codopant": "Nd", "share": 50}, "added_cations_1e14_per_cm2": {"Lu": 3.63, "Nd": 3.63}, "method": "Learned potentials made this structure. NEP89 quenched the two films, and PET-MAD relaxed them, and then, with every mass set to 25 u, melted the middle of the stack at 5000 K, held it at 3200 K for 4.5 ps, cooled it to 1400 K in 9 ps and then to 100 K, and relaxed it. r²SCAN in our DFT code at 500 eV (PAW, Γ point, dipole correction) then relaxed it for up to 12 steps, towards 0.12 eV/Å. Atoms tagged 0 stayed where the potentials put them, and those tagged 2 moved as one body. The undoped stacks' and crystalline oxides' values were calculated beforehand in our DFT code, with the same PAW files. A threshold shift is the vacuum step of a blank, which is the same stack with a layer of HfO₂, less this stack's. The learned potential is poor for open 4f shells, so it melted La in place of Nd, and only the DFT relaxation tells the two apart. There Nd is trivalent, with its 4f electrons held in the core, so their levels are left out of the gap.", "check_against_measurements": "This method missed its check: for six elements, differences between mean shifts were 0.32 V off, where 0.25 was allowed and predicting no change gives 0.44. That supports a large change's direction, and not its size. The other quantities are unchecked. No measured shift was compared for Lu. No measured shift was compared for Nd.", "limits": "There is no silicon channel, gate metal or fixed charge, and the layer was put at the interface by hand. The potentials have no explicit long-range electrostatics. PET-MAD's energies favour large dipoles more than r²SCAN's do, so it probably exaggerates differences between layers. The slab's free faces can set its gap. The melt's height is fixed by an assumed volume for each oxide, which the added thickness mostly repeats.", "note": "This is one small glass. Its step scatters from glass to glass by 0.6 to 1.2 V, depending on the layer, so only the mean of many is a prediction. A state's shares are as our DFT code divides it among the atoms, and another division would give other shares.", "caution": "Some of these results are doubtful; see the notes after them.", "zero_of_the_shifts": "The blank only adds HfO₂ to HfO₂, which should shift nothing, yet its vacuum step lies 0.26 ± 0.05 V from that of the stack with no layer, for an unknown cause. So the zero of these shifts is unsure by about that much, and those from the blank were mostly more negative than the measured ones.", "threshold_shift_of_all_cells_V": {"mean": -0.295, "standard_error": 0.064, "cells": 128, "mean_from_the_stack_with_no_layer": -0.03}, "r2SCAN": {"vacuum_step_hafnia_less_silica_eV": -0.941, "slab_gap_eV": 4.272, "highest_filled_state_shares": {"O": 0.91, "Si": 0.04, "Hf": 0.0, "Lu": 0.05, "Nd": 0.0}, "lowest_empty_state_shares": {"O": 0.46, "Si": 0.01, "Hf": 0.48, "Lu": 0.01, "Nd": 0.04}, "threshold_shift_V": -0.075, "largest_force_left_eV_per_angstrom": 1.128, "dopants": {"Lu": {"effective_coordination_number": 6.16, "oxygen_bond_angstrom": 2.248, "share_of_its_oxygens_on_Si": 0.67, "share_of_its_oxygens_on_Hf": 0.33}, "Nd": {"effective_coordination_number": 6.11, "oxygen_bond_angstrom": 2.436, "share_of_its_oxygens_on_Si": 0.38, "share_of_its_oxygens_on_Hf": 0.67}}, "Si_O_Si_bridges": 41, "oxygens_on_one_Si": 14, "O_O_bonds": 0}, "structure_from_the_learned_potentials": {"cell_angstrom": [10.5, 10.5, 29.0], "elements": "O Si O O O Si Si Si Si O O Si O O O O Si O O O O O O Si O Si O O O O O Si O O O O Si O O Si O O Si O Si Si O O O Si Si Si Si O Si Si O Si O O O Si Si O O O O O O O O O O Hf O O O Hf Hf Hf O O O Hf O O O O Hf Hf Hf Hf O Hf Hf O O O O O Hf Hf O O O Hf Hf Hf O O O O O O O Hf O O O O O O O Hf O O Hf Hf Hf O O Hf O O O O Hf O O O O O O Hf O Lu Lu O O Nd O O Lu O O O O Lu Nd O Nd Nd O O", "tags": "10011101111111000001100011010111011110101011100001010001110100000111000122221112212121111111212211222121222122221112111221121212211122112211221211111111111111111111", "positions_angstrom": [[2.006, 9.03, 12.341], [4.524, 10.298, 5.776], [1.972, 4.996, 6.322], [3.29, 10.199, 9.992], [1.209, 3.973, 10.039], [4.889, 3.228, 12.318], [3.104, 3.962, 6.893], [10.434, 4.693, 10.802], [3.028, 10.106, 11.629], [10.391, 8.393, 10.675], [9.144, 3.684, 11.168], [2.333, 8.16, 13.698], [1.637, 3.168, 13.58], [7.115, 5.178, 10.633], [4.598, 0.019, 7.414], [3.506, 0.895, 5.113], [0.924, 6.164, 6.788], [7.426, 4.479, 6.17], [9.435, 8.549, 8.486], [4.605, 4.533, 13.255], [4.472, 9.565, 12.226], [1.912, 10.171, 6.718], [0.801, 6.593, 8.357], [9.848, 1.529, 6.121], [2.737, 8.864, 15.051], [7.667, 4.181, 11.75], [3.828, 8.836, 5.552], [6.132, 7.956, 13.613], [4.62, 3.964, 6.226], [0.344, 5.18, 12.298], [1.187, 7.044, 13.972], [10.266, 7.398, 9.358], [3.237, 8.404, 8.071], [6.948, 0.722, 14.518], [8.029, 4.901, 13.152], [3.874, 3.332, 10.966], [1.266, 1.622, 13.167], [7.57, 10.186, 7.37], [6.486, 3.081, 11.894], [2.565, 8.672, 6.597], [9.068, 9.561, 12.555], [9.697, 3.078, 6.527], [4.971, 8.013, 12.512], [5.405, 7.305, 11.122], [6.389, 7.842, 9.941], [2.15, 1.126, 5.996], [9.974, 0.565, 7.434], [9.91, 5.659, 6.404], [6.497, 2.114, 6.757], [2.878, 4.401, 10.01], [7.138, 0.727, 6.186], [9.032, 9.328, 10.969], [8.919, 4.444, 6.875], [8.658, 4.427, 8.494], [4.135, 9.626, 8.699], [7.231, 5.166, 9.043], [5.563, 9.038, 9.232], [5.506, 1.48, 14.79], [6.092, 4.233, 8.372], [10.184, 1.748, 12.75], [2.488, 2.455, 6.892], [8.942, 10.105, 8.252], [6.124, 3.7, 6.828], [1.508, 7.546, 6.114], [8.492, 1.073, 5.341], [6.871, 6.752, 8.794], [8.87, 0.031, 9.848], [9.747, 6.052, 10.148], [3.309, 4.565, 8.358], [6.03, 0.002, 5.24], [0.724, 1.404, 5.264], [2.882, 5.696, 10.924], [3.658, 2.788, 22.069], [5.408, 3.904, 22.35], [0.161, 5.314, 21.868], [5.401, 5.275, 23.819], [3.476, 6.899, 18.533], [7.244, 0.241, 19.578], [7.24, 5.198, 19.608], [7.16, 1.321, 23.46], [7.158, 0.065, 21.878], [9.084, 1.363, 19.295], [1.906, 0.025, 23.832], [5.486, 2.715, 18.068], [7.155, 8.039, 22.061], [5.336, 9.404, 20.2], [2.014, 9.462, 20.293], [0.594, 9.73, 18.182], [1.903, 8.19, 18.667], [3.705, 0.338, 19.766], [10.482, 5.358, 19.666], [2.042, 2.979, 18.501], [3.646, 5.315, 21.868], [9.108, 1.826, 17.147], [8.911, 3.903, 22.353], [8.904, 5.278, 23.82], [3.568, 1.651, 18.013], [8.385, 8.328, 15.257], [8.913, 0.026, 23.83], [5.408, 0.026, 23.833], [5.405, 9.156, 22.36], [3.892, 5.343, 19.749], [3.655, 0.064, 21.876], [6.921, 9.34, 18.099], [0.16, 2.788, 22.071], [3.651, 6.566, 23.454], [1.908, 3.906, 22.357], [0.173, 0.294, 19.818], [0.159, 0.066, 21.872], [0.154, 8.04, 22.064], [5.412, 2.468, 23.879], [1.9, 7.719, 23.883], [10.004, 5.389, 15.113], [9.213, 0.075, 16.415], [3.766, 4.166, 18.092], [3.659, 1.319, 23.46], [9.07, 2.51, 15.294], [8.81, 6.342, 18.927], [5.708, 6.582, 19.657], [1.91, 2.468, 23.887], [5.406, 7.716, 23.882], [4.772, 1.96, 13.379], [5.424, 4.045, 20.185], [7.153, 6.569, 23.449], [8.902, 4.123, 20.242], [7.15, 5.314, 21.864], [5.236, 8.144, 18.464], [8.906, 9.156, 22.356], [0.16, 1.317, 23.46], [1.879, 1.52, 19.934], [3.604, 9.462, 18.201], [1.101, 5.779, 16.12], [7.162, 2.789, 22.066], [8.901, 7.718, 23.88], [5.475, 1.397, 19.724], [1.976, 4.278, 20.152], [1.904, 9.156, 22.357], [3.653, 8.039, 22.069], [2.369, 1.019, 12.099], [5.579, 7.474, 16.592], [1.904, 5.276, 23.83], [8.909, 2.469, 23.886], [8.931, 9.491, 20.166], [0.154, 6.57, 23.453], [0.792, 4.682, 17.858], [2.485, 5.224, 12.982], [9.134, 0.491, 14.238], [7.131, 1.564, 17.823], [1.017, 6.974, 19.861], [2.41, 0.221, 16.237], [7.726, 8.35, 10.722], [0.659, 1.986, 17.476], [9.869, 3.72, 13.729], [6.633, 4.394, 17.88], [0.846, 7.472, 17.042], [2.849, 5.285, 15.343], [3.658, 7.24, 13.191], [6.318, 9.129, 15.343], [9.173, 7.119, 13.492], [4.707, 0.24, 15.492], [9.11, 8.416, 17.502], [5.063, 5.242, 15.564], [5.42, 2.763, 15.874], [1.059, 0.64, 14.457]]}, "structure_after_r2SCAN": {"cell_angstrom": [10.5, 10.5, 29.0], "elements": "O Si O O O Si Si Si Si O O Si O O O O Si O O O O O O Si O Si O O O O O Si O O O O Si O O Si O O Si O Si Si O O O Si Si Si Si O Si Si O Si O O O Si Si O O O O O O O O O O Hf O O O Hf Hf Hf O O O Hf O O O O Hf Hf Hf Hf O Hf Hf O O O O O Hf Hf O O O Hf Hf Hf O O O O O O O Hf O O O O O O O Hf O O Hf Hf Hf O O Hf O O O O Hf O O O O O O Hf O Lu Lu O O Nd O O Lu O O O O Lu Nd O Nd Nd O O", "tags": "10011101111111000001100011010111011110101011100001010001110100000111000122221112212121111111212211222121222122221112111221121212211122112211221211111111111111111111", "positions_angstrom": [[2.186, 9.138, 12.439], [4.524, 10.298, 5.776], [1.972, 4.996, 6.322], [3.304, 10.201, 9.969], [1.268, 4.024, 9.982], [5.032, 3.294, 12.182], [3.104, 3.962, 6.893], [10.505, 4.765, 10.715], [3.186, 10.156, 11.609], [10.463, 8.413, 10.646], [9.237, 3.747, 11.112], [2.536, 8.183, 13.729], [1.804, 3.277, 13.407], [7.179, 5.295, 10.57], [4.598, 0.019, 7.414], [3.506, 0.895, 5.113], [0.924, 6.164, 6.788], [7.426, 4.479, 6.17], [9.435, 8.549, 8.486], [4.799, 4.598, 13.118], [4.646, 9.615, 12.13], [1.912, 10.171, 6.718], [0.801, 6.593, 8.357], [9.848, 1.529, 6.121], [2.842, 8.722, 15.196], [7.747, 4.274, 11.651], [3.828, 8.836, 5.552], [6.431, 8.035, 13.365], [4.62, 3.964, 6.226], [0.471, 5.308, 12.171], [1.356, 7.079, 13.891], [10.287, 7.425, 9.338], [3.237, 8.404, 8.071], [7.31, 0.857, 14.238], [8.122, 4.999, 13.036], [3.937, 3.411, 10.903], [1.486, 1.718, 13.028], [7.57, 10.186, 7.37], [6.604, 3.141, 11.702], [2.565, 8.672, 6.597], [9.173, 9.578, 12.466], [9.697, 3.078, 6.527], [5.161, 8.067, 12.408], [5.454, 7.304, 11.014], [6.437, 7.86, 9.848], [2.15, 1.126, 5.996], [9.974, 0.565, 7.434], [9.91, 5.659, 6.404], [6.497, 2.114, 6.757], [2.928, 4.452, 9.969], [7.138, 0.727, 6.186], [9.075, 9.352, 10.903], [8.919, 4.444, 6.875], [8.658, 4.427, 8.494], [4.135, 9.626, 8.699], [7.235, 5.206, 8.984], [5.588, 9.06, 9.184], [5.848, 1.548, 14.524], [6.092, 4.233, 8.372], [10.423, 1.758, 12.571], [2.488, 2.455, 6.892], [8.942, 10.105, 8.252], [6.124, 3.7, 6.828], [1.508, 7.546, 6.114], [8.492, 1.073, 5.341], [6.888, 6.781, 8.674], [8.899, 0.072, 9.822], [9.736, 6.094, 10.108], [3.309, 4.565, 8.358], [6.03, 0.002, 5.24], [0.724, 1.404, 5.264], [2.967, 5.791, 10.806], [4.203, 2.832, 21.491], [5.953, 3.949, 21.773], [0.706, 5.359, 21.291], [5.947, 5.32, 23.242], [4.074, 6.935, 17.686], [7.731, 0.312, 19.103], [7.738, 5.334, 19.1], [7.706, 1.366, 22.882], [7.704, 0.109, 21.3], [9.552, 1.449, 19.056], [2.452, 0.07, 23.254], [5.945, 2.866, 17.777], [7.701, 8.083, 21.483], [5.893, 9.452, 19.666], [2.494, 9.434, 19.72], [1.18, 9.67, 17.585], [2.474, 8.182, 18.121], [4.241, 0.376, 19.254], [11.017, 5.615, 19.113], [2.528, 3.003, 18.103], [4.192, 5.36, 21.291], [9.542, 2.063, 16.964], [9.457, 3.948, 21.776], [9.45, 5.322, 23.243], [4.075, 1.728, 17.579], [8.904, 8.604, 14.927], [9.459, 0.07, 23.252], [5.954, 0.071, 23.256], [5.951, 9.201, 21.783], [4.235, 5.534, 19.191], [4.2, 0.108, 21.299], [7.35, 9.46, 17.528], [0.706, 2.833, 21.493], [4.197, 6.611, 22.876], [2.454, 3.95, 21.779], [0.738, 0.371, 19.195], [0.705, 0.11, 21.295], [0.7, 8.084, 21.486], [5.957, 2.513, 23.302], [2.446, 7.763, 23.306], [10.13, 5.439, 14.868], [9.582, 0.269, 16.348], [4.203, 4.274, 17.578], [4.205, 1.363, 22.882], [9.451, 2.586, 15.095], [9.292, 6.599, 18.623], [6.13, 6.657, 19.182], [2.456, 2.512, 23.309], [5.951, 7.76, 23.304], [4.968, 1.993, 13.186], [5.889, 4.115, 19.614], [7.698, 6.613, 22.872], [9.496, 4.273, 19.626], [7.696, 5.359, 21.287], [5.753, 8.191, 17.958], [9.452, 9.201, 21.779], [0.706, 1.362, 22.883], [2.457, 1.507, 19.521], [4.109, 9.493, 17.708], [1.269, 5.765, 15.811], [7.708, 2.834, 21.488], [9.447, 7.763, 23.303], [5.951, 1.455, 19.332], [2.498, 4.215, 19.669], [2.449, 9.201, 21.779], [4.199, 8.084, 21.492], [2.595, 1.112, 11.988], [6.213, 7.44, 16.144], [2.45, 5.321, 23.253], [9.455, 2.513, 23.309], [9.471, 9.499, 19.518], [0.7, 6.615, 22.876], [1.078, 4.494, 17.452], [2.68, 5.275, 12.855], [9.492, 0.472, 14.148], [7.603, 1.753, 17.538], [2.349, 6.658, 19.492], [2.848, 0.336, 15.948], [7.785, 8.36, 10.624], [1.105, 1.814, 17.348], [9.975, 3.758, 13.482], [7.115, 4.544, 17.378], [0.944, 7.11, 17.213], [3.035, 5.307, 15.128], [3.872, 7.327, 13.174], [6.806, 9.227, 15.055], [9.389, 7.132, 13.239], [5.072, 0.254, 15.16], [9.549, 8.566, 17.168], [5.292, 5.295, 15.465], [5.798, 2.831, 15.574], [1.359, 0.735, 14.32]]}, "notes_on_the_results": {"known_limit": "Where our DFT code holds a lanthanide's 4f shell in the core, it uses pslibrary's PAW files with an added f projector. That projector was set by agreement with VASP, so a repeat in VASP isn't wholly independent. "}, "run_times": ["melt and quench of 2 cells with the learned potential PET-MAD, 64 runs (164 atoms): 2,451 to 6,297 s each on 4 vCPUs (AMD EPYC, Intel Xeon).", "r²SCAN relaxation in our DFT code, 128 runs (164 atoms): 128 to 1,250 s each on 16 vCPUs (AMD EPYC, Intel Xeon).", "HSE06 single point in our DFT code, 4 runs (164 atoms): 422 to 1,020 s each on 16 vCPUs (AMD EPYC, Intel Xeon)."]}